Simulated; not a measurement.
{"formula": "MgMn2O4", "space_group": "Imma", "property": "orbital make-up of the electronic states", "method": {"name": "r²SCAN+U (U = 1.7 eV on Mn), with Löwdin's projections of the states", "program": "our DFT code", "known_error": "In our tests on eleven compounds of Cr to Ni, VASP's U, which acts on other orbitals than our DFT code's, gave the d states 1 to 9 points more of the valence edge, in one made the lowest empty state another band's, and moved the d states' centre up by up to 0.4 eV and the anion's p down by up to 0.6 in the five where those were compared, while another choice of orbitals often changes a share by 10 to 60% of itself."}, "notes": ["Our DFT code projects the states on free atoms' orbitals, made orthogonal by Löwdin's method, and our own script averages over energy, so counts and shares are approximate.", "A shell's centre is the mean energy of the middle 80% of its filled states, over all its element's atoms, and its marks are the means around their 10% and 90% points. Its count includes its share of the bonds, so a formally empty shell has one too.", "What a shell has below the lowest energy that is counted, as in the 2s bands of N, O and F, is left out, so its count can be short.", "Energies are from the valence-band top, and states are counted down to −12 eV. A shell may have gaps between its marks, so its centre is a mean and needn't be a level. Weight in a distant band can pull a mark far out, and the centre too.", "The U lowers the filled states of the shell that it acts on and raises the empty ones, so these figures depend on its size.", "The shares of the highest filled and the lowest empty state are means over any states that are degenerate with them. Those within 0.3 eV can differ, since a flatter band nearby can outweigh that state.", "The rest of the states lies in shells that aren't named, such as most elements' outer s, or in no orbital, as between the atoms. Most metals' empty p shells aren't projected on, so their neighbours' counts and shares take in part of that weight.", "The remaining notes are on the crystal's structure and ground state.", "In our tests on oxides, the gap in r²SCAN with a U missed measured ones by 0.5 eV on average, and was about as often too wide as too narrow.", "r²SCAN+U can choose the wrong magnetic order, or give one to a crystal that really has none."], "structure": {"cell": {"a": 5.894, "b": 5.953, "c": 8.483}, "sites": [["Mg", "4a", 0, 0, 0], ["Mn", "4c", 0.25, 0.25, 0.25], ["Mn", "4e", 0, 0.25, 0.613], ["O", "8h", 0, 0.0331, 0.247], ["O", "8i", 0.2324, 0.25, 0.0286]], "relaxed_in": "r²SCAN+U (U = 1.7 eV on Mn)", "starting_structure": "a calculated one from the Alexandria database"}, "values": {"filled_shells": {"Mn 3d": {"electrons_per_atom": 5.0, "centre_eV": -3.66, "lower_mark_eV": -6.3, "upper_mark_eV": -0.9}, "O 2p": {"electrons_per_atom": 5.2, "centre_eV": -3.79, "lower_mark_eV": -6.0, "upper_mark_eV": -1.5}}, "shares_within_0.3_eV_of_the_valence_band_top_percent": {"O 2p": 52, "Mn 3d": 44, "the rest": 3}, "shares_within_0.3_eV_of_the_conduction_band_bottom_percent": {"Mn 3d": 54, "O 2p": 38, "the rest": 9}, "shares_of_the_highest_filled_state_percent": {"O 2p": 54, "Mn 3d": 44, "the rest": 3}, "shares_of_the_lowest_empty_state_percent": {"Mn 3d": 57, "O 2p": 33, "the rest": 11}}, "ground_state": {"method": "r²SCAN+U", "program": "our DFT code", "energy_above_hull_meV_per_atom": 28, "magnetic_order": "antiferromagnetic"}, "notes_on_the_results": {"notes": ["The remaining notes are on the crystal's structure and ground state.", "The crystal lies 28 meV per atom above another structure of this formula, a measured one (COD 1528844) in space group I4_1/amd."]}, "run_times": {"this_property": ["Our DFT code, r²SCAN+U single point with density of states (28 atoms, 100 k-points, 700-point k-mesh for the density of states, spin-polarised): 94 s on 16 vCPUs (AMD EPYC)."]}}